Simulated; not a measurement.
{"formula": "CaLaMgZn", "space_group": "F-43m", "property": "orbital make-up of the electronic states", "method": {"name": "r²SCAN, with Löwdin's projections of the states", "program": "our DFT code", "known_error": "In our tests on 61 crystals, our DFT code and VASP agreed within 0.05 eV on a centre and 1 point on a share nine times in ten, but another choice of orbitals often changes a share by 10 to 60% of itself, and typically moves a centre by 0.1 eV, or by 0.3 for an early metal's d and 0.7 for a metal's p."}, "notes": ["Our DFT code projects the states on free atoms' orbitals, made orthogonal by Löwdin's method, and our own script averages over energy, so counts and shares are approximate.", "A shell's centre is the mean energy of the middle 80% of its filled states, over all its element's atoms, and its marks are the means around their 10% and 90% points. Its count includes its share of the bonds, so a formally empty shell has one too.", "In our tests against measurement (in arXiv:1505.05245 and arXiv:2007.11150), r²SCAN put the d states of Zn and Cd 1.6 to 3.2 eV too high.", "Energies are from the Fermi level, and states are counted down to −12 eV, or −17 for La 5d and Zn 3d. A shell may have gaps between its marks, so its centre is a mean and needn't be a level. Weight in a distant band can pull a mark far out, and the centre too.", "Densities of states are of both spins, and are converged to about 5%, except beside narrow peaks and in dips. Those at the Fermi level are averaged over about 0.1 eV, so beside a steep edge they take in its tail.", "The rest of the states lies in shells that aren't named, such as most elements' outer s, or in no orbital, as between the atoms. Most metals' empty p shells aren't projected on, so their neighbours' counts and shares take in part of that weight.", "The empty d shell of Ca is projected on for the shares, and not for the counts.", "The d shells of Ca and La are wide enough to take in part of the neighbours' states, so their weight in the filled states and at the Fermi level can be too high.", "The f shell of La is empty in the free atom, so its count is mixed in from other states, and its weight in the filled states and at the Fermi level depends much on the projection."], "values": {"filled_shells": {"La 5d": {"electrons_per_atom": 3.2, "centre_eV": -1.28, "lower_mark_eV": -3.3, "upper_mark_eV": -0.2}, "La 4f": {"electrons_per_atom": 0.1, "centre_eV": -0.56, "lower_mark_eV": -2.2, "upper_mark_eV": -0.1}, "Zn 3d": {"electrons_per_atom": 10.0, "centre_eV": -6.95, "lower_mark_eV": -7.0, "upper_mark_eV": -6.9}}, "states_at_the_fermi_level_per_eV_per_atom": 0.88, "mean_states_per_eV_per_atom_in_ranges_from_the_fermi_level": {"−1.5 to 0 eV": 0.72, "−0.3 to 0 eV": 0.74, "0 to 0.3 eV": 0.7, "0 to 1.5 eV": 0.69}, "shares_at_the_fermi_level_percent": {"La 5d": 40, "Ca 3d": 16, "La 4f": 5, "the rest": 37}, "states_at_the_fermi_level_per_eV_per_atom_of_its_element": {"Ca 3d": 0.58, "La 5d": 1.42, "La 4f": 0.19, "Zn 3d": 0.01}}, "structure": {"cell": {"a": 7.669}, "sites": [["Ca", "4a", 0, 0, 0], ["La", "4b", 0.5, 0.5, 0.5], ["Mg", "4c", 0.25, 0.25, 0.25], ["Zn", "4d", 0.75, 0.75, 0.75]], "relaxed_in": "r²SCAN", "starting_structure": "a calculated one from the Alexandria database"}, "ground_state": {"method": "r²SCAN", "program": "our DFT code", "energy_above_hull_meV_per_atom": 45, "magnetic_order": "none"}, "notes_on_the_results": {"notes": ["Within 1.5 eV of the Fermi level the density of states, per eV and atom and averaged over about 0.1 eV, is highest (1.40) at the upper end of that range. Within 1.5 eV of the Fermi level it is lowest (0.30) at the lower end of that range."]}, "run_times": {"this_property": ["Our DFT code, r²SCAN single point with density of states, 2 runs (4 atoms, 8×8×8 k-mesh, 15×15×15 k-mesh for the density of states): 25 to 26 s each on 4 vCPUs (Intel Xeon).", "Of these, the runs added for the analysis of the shells (methods run: r²SCAN) used 1.7 vCPU-minutes.", "Of these, the runs added for the analysis of the Fermi level (methods run: r²SCAN) used 1.7 vCPU-minutes.", "A calculation may also rest on runs that weren't added for it."]}}